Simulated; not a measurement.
{"material": "amorphous SiO₂/largely crystalline HfO₂ with an oxide layer of 50% Gd and 50% Ge", "family": "dipole layers between amorphous silica and largely crystalline hafnia", "design": {"dopant": "Ge", "codopant": "Gd", "share": 50}, "added_cations_1e14_per_cm2": {"Gd": 3.63, "Ge": 3.63}, "method": "Learned potentials made this structure. NEP89 quenched the two films, and PET-MAD relaxed them, and then, with every mass set to 25 u, melted the middle of the stack at 5000 K, held it at 3200 K for 4.5 ps, cooled it to 1400 K in 9 ps and then to 100 K, and relaxed it. r²SCAN in VASP at 420 eV (PAW, Γ point, dipole correction) then relaxed it for up to 12 steps, towards 0.12 eV/Å. Atoms tagged 0 stayed where the potentials put them, and those tagged 2 moved as one body. A threshold shift is the vacuum step of a blank, which is the same stack with a layer of HfO₂, less this stack's. The learned potential is poor for open 4f shells, so it melted Y in place of Gd, and only the DFT relaxation tells the two apart. There Gd is trivalent, with its 4f electrons held in the core, so their levels are left out of the gap. Our DFT code has no PAW file of Eu, Gd or Yb with 4f in the core, so VASP calculated these cells. The undoped ones are our DFT code's.", "check_against_measurements": "This method missed its check: for six elements, differences between mean shifts were 0.32 V off, where 0.25 was allowed and predicting no change gives 0.44. That supports a large change's direction, and not its size. The other quantities are unchecked. Measured with Gd alone, in other stacks: about −0.35 V from a cap of unknown dose, though +0.11 V without the gate's silicon overlayer (Caraveo-Frescas et al., Applied Physics Letters, 2012). No measured shift was compared for Ge.", "limits": "There is no silicon channel, gate metal or fixed charge, and the layer was put at the interface by hand. The potentials have no explicit long-range electrostatics. PET-MAD's energies favour large dipoles more than r²SCAN's do, so it probably exaggerates differences between layers. The slab's free faces can set its gap. The melt's height is fixed by an assumed volume for each oxide, which the added thickness mostly repeats.", "note": "This is one small glass. Its step scatters from glass to glass by 0.6 to 1.2 V, depending on the layer, so only the mean of many is a prediction. A state's shares are of its weight inside VASP's PAW spheres, and another division would give other shares.", "zero_of_the_shifts": "The blank only adds HfO₂ to HfO₂, which should shift nothing, yet its vacuum step lies 0.26 ± 0.05 V from that of the stack with no layer, for an unknown cause. So the zero of these shifts is unsure by about that much, and those from the blank were mostly more negative than the measured ones.", "threshold_shift_of_all_cells_V": {"mean": -0.28, "standard_error": 0.069, "cells": 125, "mean_from_the_stack_with_no_layer": -0.024}, "r2SCAN": {"vacuum_step_hafnia_less_silica_eV": -2.353, "slab_gap_eV": 3.299, "highest_filled_state_shares": {"O": 0.92, "Si": 0.01, "Hf": 0.0, "Gd": 0.07, "Ge": 0.0}, "lowest_empty_state_shares": {"O": 0.14, "Si": 0.0, "Hf": 0.86, "Gd": 0.0, "Ge": 0.0}, "threshold_shift_V": 1.58, "largest_force_left_eV_per_angstrom": 0.181, "dopants": {"Gd": {"effective_coordination_number": 4.62, "oxygen_bond_angstrom": 2.231, "share_of_its_oxygens_on_Si": 0.47, "share_of_its_oxygens_on_Hf": 0.41}, "Ge": {"effective_coordination_number": 3.93, "oxygen_bond_angstrom": 1.767, "share_of_its_oxygens_on_Si": 0.12, "share_of_its_oxygens_on_Hf": 0.62}}, "Si_O_Si_bridges": 42, "oxygens_on_one_Si": 12, "O_O_bonds": 0}, "structure_from_the_learned_potentials": {"cell_angstrom": [10.5, 10.5, 29.0], "elements": "O O O O O O Si O O O O Si O Si O O O O O O Si Si O O O Si O O Si Si O O Si O O O Si Si O O O Si O Si O Si O O O O O Si Si Si O O Si Si O Si O Si O Si O O O Si O O O Si O O O Hf O O O Hf Hf Hf O O O Hf Hf O O O O O O O O O O O Hf O O Hf O Hf O Hf O O Hf Hf O O Hf O O Hf Hf Hf O O O O O Hf Hf Hf O O O O O O Hf O O O Hf Hf O O Hf Hf O O O O Gd Ge O O O O O O Gd Ge O Ge Gd Ge O Gd O O O O", "tags": "1000110101101101010001000110101111010011010010111001100011011011001000101211222212112122121222211111122121122121211221122221211112122112111222121111111111111111111111", "positions_angstrom": [[3.84, 4.686, 12.713], [0.661, 9.747, 8.042], [6.392, 0.08, 5.778], [7.056, 6.276, 7.667], [9.477, 0.54, 11.316], [6.896, 4.376, 9.828], [3.548, 4.322, 8.289], [4.206, 8.835, 13.086], [1.014, 5.761, 5.419], [2.638, 8.152, 8.82], [8.234, 6.848, 12.842], [2.032, 4.522, 5.718], [5.491, 6.781, 12.159], [6.614, 9.274, 9.826], [0.21, 8.219, 5.924], [8.728, 1.998, 9.289], [8.786, 9.761, 6.767], [3.362, 5.562, 9.34], [6.623, 9.384, 8.192], [3.448, 2.837, 8.937], [7.683, 5.137, 8.598], [8.278, 8.233, 12.067], [4.848, 4.446, 7.32], [6.923, 8.059, 5.842], [3.56, 4.6, 5.067], [10.378, 5.879, 9.334], [6.46, 4.45, 12.548], [0.083, 6.417, 7.831], [1.902, 9.581, 9.065], [8.781, 2.547, 7.792], [9.891, 8.62, 12.114], [3.892, 3.946, 16.797], [4.537, 8.03, 11.749], [7.45, 9.386, 12.96], [0.452, 0.403, 5.664], [1.596, 3.029, 17.164], [10.4, 6.648, 6.221], [6.131, 1.59, 6.345], [0.302, 4.416, 9.93], [0.591, 5.331, 12.625], [1.228, 3.154, 5.269], [2.325, 4.46, 16.792], [7.602, 1.926, 6.904], [0.953, 1.858, 6.23], [0.938, 6.795, 10.141], [5.069, 4.354, 5.713], [8.783, 5.994, 9.495], [7.747, 8.33, 10.533], [5.2, 8.824, 10.475], [2.431, 1.623, 6.84], [10.278, 2.245, 7.285], [0.165, 10.006, 11.703], [8.193, 1.248, 10.623], [3.51, 1.493, 8.032], [5.62, 2.829, 5.393], [5.017, 1.381, 7.498], [0.038, 4.174, 11.553], [7.412, 3.934, 11.369], [8.871, 6.285, 5.734], [5.23, 5.4, 12.97], [1.234, 9.779, 10.52], [7.275, 6.494, 6.076], [7.423, 2.328, 11.524], [2.538, 6.893, 9.857], [2.263, 4.556, 7.33], [8.531, 4.134, 7.66], [6.994, 0.264, 10.252], [10.399, 9.663, 6.597], [6.222, 5.468, 5.321], [3.064, 0.186, 8.841], [3.148, 7.369, 11.252], [7.186, 9.444, 6.657], [0.223, 0.365, 15.676], [4.039, 10.228, 23.921], [1.999, 0.666, 18.272], [9.284, 9.958, 19.906], [9.276, 2.581, 21.92], [7.536, 7.788, 23.876], [7.542, 10.23, 23.924], [5.787, 3.829, 23.504], [5.843, 3.634, 19.829], [7.538, 1.17, 22.399], [7.443, 6.061, 16.751], [6.114, 1.994, 18.746], [4.037, 2.535, 23.871], [9.614, 9.577, 16.618], [4.042, 6.415, 22.398], [9.289, 0.051, 22.11], [3.994, 0.253, 20.252], [4.036, 4.978, 23.929], [5.279, 0.073, 17.477], [2.282, 2.575, 21.918], [0.542, 4.975, 23.933], [9.284, 7.829, 21.918], [5.791, 0.052, 22.106], [7.904, 6.341, 20.289], [0.597, 6.012, 20.327], [0.608, 3.455, 19.858], [2.323, 4.542, 20.104], [4.37, 6.762, 17.099], [0.454, 0.76, 20.285], [5.791, 9.08, 23.496], [5.784, 2.578, 21.916], [7.391, 7.01, 18.558], [7.537, 4.98, 23.933], [9.348, 4.696, 19.911], [0.441, 8.113, 16.868], [0.532, 2.533, 23.874], [9.286, 3.83, 23.508], [5.712, 10.394, 19.371], [5.79, 5.299, 22.114], [0.434, 8.743, 19.683], [7.539, 6.418, 22.404], [7.085, 3.595, 16.527], [9.489, 0.554, 18.186], [2.292, 9.077, 23.496], [0.542, 6.412, 22.401], [0.39, 2.04, 18.432], [3.78, 6.177, 20.189], [2.298, 7.824, 21.912], [7.531, 2.536, 23.876], [4.046, 7.786, 23.869], [9.29, 5.303, 22.121], [2.138, 9.98, 19.825], [4.038, 1.166, 22.396], [0.766, 7.118, 18.503], [2.755, 8.247, 18.803], [5.252, 1.891, 15.548], [9.52, 4.807, 15.379], [0.547, 7.783, 23.868], [8.904, 8.358, 15.162], [2.29, 5.297, 22.111], [9.29, 9.081, 23.501], [8.443, 8.742, 18.419], [7.492, 0.257, 20.285], [0.54, 10.224, 23.927], [6.638, 1.526, 16.705], [5.544, 5.108, 16.471], [3.823, 3.398, 19.857], [2.287, 0.049, 22.107], [0.538, 1.165, 22.401], [2.288, 3.828, 23.504], [7.723, 3.741, 20.319], [5.791, 7.827, 21.912], [8.93, 4.327, 11.707], [2.321, 1.937, 14.666], [2.105, 3.865, 13.524], [4.204, 7.197, 18.804], [1.922, 5.166, 15.433], [7.824, 0.128, 15.765], [9.319, 3.476, 18.03], [5.246, 5.772, 14.617], [6.043, 8.555, 15.483], [5.674, 8.21, 19.081], [3.429, 1.415, 16.557], [8.614, 4.597, 16.786], [5.905, 5.28, 18.639], [7.399, 9.189, 14.691], [4.069, 8.152, 15.049], [1.575, 0.362, 14.55], [9.454, 6.009, 18.264], [9.879, 6.445, 14.056], [0.806, 2.886, 12.078], [2.818, 9.953, 15.439], [2.03, 5.415, 18.155], [1.062, 10.371, 12.996]]}, "structure_after_r2SCAN": {"cell_angstrom": [10.5, 10.5, 29.0], "elements": "O O O O O O Si O O O O Si O Si O O O O O O Si Si O O O Si O O Si Si O O Si O O O Si Si O O O Si O Si O Si O O O O O Si Si Si O O Si Si O Si O Si O Si O O O Si O O O Si O O O Hf O O O Hf Hf Hf O O O Hf Hf O O O O O O O O O O O Hf O O Hf O Hf O Hf O O Hf Hf O O Hf O O Hf Hf Hf O O O O O Hf Hf Hf O O O O O O Hf O O O Hf Hf O O Hf Hf O O O O Gd Ge O O O O O O Gd Ge O Ge Gd Ge O Gd O O O O", "tags": "1000110101101101010001000110101111010011010010111001100011011011001000101211222212112122121222211111122121122121211221122221211112122112111222121111111111111111111111", "positions_angstrom": [[4.032, 4.685, 12.558], [0.661, 9.747, 8.042], [6.392, 0.08, 5.778], [7.056, 6.276, 7.667], [9.516, 0.503, 11.268], [6.925, 4.353, 9.836], [3.548, 4.322, 8.289], [4.282, 8.846, 13.013], [1.014, 5.761, 5.419], [2.64, 8.134, 8.789], [8.275, 6.834, 12.769], [2.032, 4.522, 5.718], [5.578, 6.816, 12.003], [6.606, 9.292, 9.796], [0.21, 8.219, 5.924], [8.727, 2.009, 9.297], [8.786, 9.761, 6.767], [3.38, 5.56, 9.343], [6.623, 9.384, 8.192], [3.448, 2.837, 8.937], [7.683, 5.137, 8.598], [8.291, 8.202, 11.959], [4.848, 4.446, 7.32], [6.923, 8.059, 5.842], [3.56, 4.6, 5.067], [10.39, 5.862, 9.309], [6.648, 4.509, 12.55], [0.083, 6.417, 7.831], [1.919, 9.572, 9.037], [8.781, 2.547, 7.792], [9.918, 8.551, 11.977], [4.152, 4.029, 16.606], [4.564, 8.043, 11.669], [7.526, 9.391, 12.848], [0.452, 0.403, 5.664], [1.836, 3.15, 16.891], [10.4, 6.648, 6.221], [6.131, 1.59, 6.345], [0.35, 4.373, 9.798], [0.737, 5.283, 12.421], [1.228, 3.154, 5.269], [2.594, 4.578, 16.568], [7.602, 1.926, 6.904], [0.953, 1.858, 6.23], [0.95, 6.77, 10.131], [5.069, 4.354, 5.713], [8.797, 5.977, 9.505], [7.724, 8.302, 10.452], [5.174, 8.872, 10.409], [2.431, 1.623, 6.84], [10.278, 2.245, 7.285], [0.192, 9.963, 11.655], [8.219, 1.236, 10.62], [3.51, 1.493, 8.032], [5.62, 2.829, 5.393], [5.017, 1.381, 7.498], [0.144, 4.091, 11.413], [7.509, 3.91, 11.345], [8.871, 6.285, 5.734], [5.385, 5.449, 12.854], [1.3, 9.761, 10.52], [7.275, 6.494, 6.076], [7.48, 2.307, 11.561], [2.546, 6.885, 9.836], [2.263, 4.556, 7.33], [8.531, 4.134, 7.66], [7.012, 0.261, 10.263], [10.399, 9.663, 6.597], [6.222, 5.468, 5.321], [3.064, 0.186, 8.841], [3.161, 7.374, 11.231], [7.186, 9.444, 6.657], [0.461, 0.581, 15.657], [4.32, 10.267, 23.656], [2.268, 0.795, 18.07], [9.558, 10.053, 19.675], [9.556, 2.621, 21.654], [7.816, 7.827, 23.61], [7.822, 10.27, 23.658], [6.067, 3.868, 23.238], [6.147, 3.717, 19.609], [7.818, 1.21, 22.133], [7.718, 6.133, 16.515], [6.404, 2.088, 18.527], [4.317, 2.574, 23.605], [9.834, 9.68, 16.44], [4.322, 6.455, 22.132], [9.569, 0.091, 21.844], [4.271, 0.344, 20.008], [4.316, 5.018, 23.664], [5.546, 0.188, 17.27], [2.562, 2.614, 21.653], [0.822, 5.014, 23.668], [9.564, 7.868, 21.652], [6.071, 0.092, 21.841], [8.18, 6.42, 20.038], [0.876, 6.085, 20.082], [0.898, 3.528, 19.578], [2.592, 4.62, 19.841], [4.655, 6.785, 16.944], [0.721, 0.843, 20.046], [6.071, 9.12, 23.23], [6.065, 2.618, 21.65], [7.673, 7.085, 18.312], [7.817, 5.019, 23.668], [9.637, 4.782, 19.642], [0.701, 8.249, 16.664], [0.812, 2.572, 23.608], [9.566, 3.869, 23.242], [5.995, 10.494, 19.146], [6.07, 5.339, 21.848], [0.712, 8.847, 19.45], [7.819, 6.458, 22.138], [7.345, 3.666, 16.285], [9.723, 0.661, 17.989], [2.573, 9.117, 23.231], [0.823, 6.452, 22.136], [0.652, 2.121, 18.148], [4.062, 6.26, 19.966], [2.578, 7.864, 21.646], [7.811, 2.576, 23.611], [4.326, 7.825, 23.604], [9.57, 5.342, 21.856], [2.406, 10.089, 19.587], [4.319, 1.206, 22.13], [1.022, 7.228, 18.27], [3.04, 8.361, 18.58], [5.524, 1.989, 15.308], [9.834, 4.869, 15.144], [0.827, 7.823, 23.602], [9.136, 8.456, 14.992], [2.57, 5.336, 21.846], [9.57, 9.121, 23.236], [8.711, 8.838, 18.199], [7.772, 0.359, 20.054], [0.82, 10.264, 23.661], [6.883, 1.614, 16.479], [5.803, 5.155, 16.276], [4.125, 3.521, 19.65], [2.567, 0.088, 21.842], [0.818, 1.204, 22.135], [2.568, 3.868, 23.238], [8.018, 3.841, 20.099], [6.072, 7.867, 21.646], [9.051, 4.256, 11.625], [2.556, 1.926, 14.393], [2.276, 3.876, 13.337], [4.488, 7.31, 18.612], [2.233, 5.324, 15.217], [8.048, 0.187, 15.597], [9.584, 3.586, 17.793], [5.394, 5.862, 14.48], [6.244, 8.589, 15.403], [5.968, 8.32, 18.851], [3.668, 1.508, 16.311], [8.87, 4.666, 16.516], [6.228, 5.348, 18.421], [7.58, 9.224, 14.579], [4.213, 8.17, 14.995], [1.728, 0.397, 14.435], [9.734, 6.137, 18.042], [10.091, 6.544, 13.787], [0.92, 2.81, 11.938], [2.969, 9.996, 15.327], [2.294, 5.526, 17.928], [0.993, 10.237, 13.041]]}, "run_times": ["melt and quench of 2 cells with the learned potential PET-MAD, 64 runs (166 atoms): 2,104 to 4,694 s each on 4 vCPUs (AMD EPYC, Intel Xeon).", "r²SCAN relaxation in VASP, 128 runs (166 atoms): 551 to 18,823 s each on 16 vCPUs (AMD EPYC, Intel Xeon).", "HSE06 single point in VASP, 4 runs (166 atoms): 1,430 to 2,333 s each on 16 vCPUs (AMD EPYC, Intel Xeon)."]}